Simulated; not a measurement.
{"formula": "La2FeGaO6", "space_group": "P2_1/c", "property": "electronic permittivity and Born charges", "method": {"name": "HSE06 perturbation theory, with the ions held, on the structure from r²SCAN+U (U = 2.5 eV on Fe), in its magnetic order and averaged over that order's domains", "program": "dft", "known_error": "In our tests of HSE06 on 15 magnetic insulators, beside four in which it gave no value or didn't finish, the electronic permittivity was typically 6% from the measured one, and no crystal's mean error was much over 10%, except in two compounds of Eu, whose values were 20 and 51% too high."}, "notes": ["The indices and the reflectance, at normal incidence, hold well below the gap and above the vibrations, and the polarisability is by Clausius and Mossotti's relation. A single permittivity is a mean over directions, and the single index and the reflectance follow from the mean electronic permittivity. The principal indices are listed lowest first, and the birefringence is their spread.", "Tensors have x along a and y in the plane of a and b, and a Born tensor is that of the atom at its site's listed position, with a row for each direction of the field. An element's sites are numbered in the structure's order.", "The structure's stability wasn't tested in HSE06.", "The remaining notes are on the crystal's structure and ground state.", "In our tests on oxides, the gap in r²SCAN with a U missed measured ones by 0.5 eV on average, and was about as often too wide as too narrow.", "r²SCAN+U can choose the wrong magnetic order, or give one to a crystal that really has none."], "structure": {"cell": {"a": 5.545, "b": 5.55, "c": 9.595, "beta": 125.24}, "sites": [["La", "4e", 0.2567, 0.0281, 0.7502], ["Fe", "2a", 0, 0, 0], ["Ga", "2d", 0.5, 0, 0.5], ["O", "4e", 0.178, 0.0131, 0.2522], ["O", "4e", 0.262, 0.7172, 0.0397], ["O", "4e", 0.3224, 0.2211, 0.0398]], "relaxed_in": "r²SCAN+U (U = 2.5 eV on Fe)", "starting_structure": "a calculated one from the Materials Project"}, "values": {"electronic_permittivity": 4.74, "refractive_index": 2.18, "principal_refractive_indices": [2.164, 2.173, 2.198], "birefringence": 0.033, "reflectance_below_the_gap": 0.137, "electronic_polarisability_Å3_per_formula_unit": 16.0, "electronic_permittivity_tensor": [[4.83, 0, 0.01], [0, 4.72, 0], [0.01, 0, 4.69]], "born_charges_e": [{"site": "La", "mean": 4.22, "tensor": [[4.43, -0.24, 0.08], [-0.13, 4.17, -0.01], [-0.06, -0.07, 4.07]]}, {"site": "Fe", "mean": 3.78, "tensor": [[3.84, -0.02, 0], [-0.1, 3.7, 0.1], [0.15, 0, 3.8]]}, {"site": "Ga", "mean": 3.68, "tensor": [[3.68, -0.11, -0.14], [0, 3.65, -0.07], [0.05, -0.04, 3.69]]}, {"site": "O1", "mean": -2.66, "tensor": [[-2.64, -0.17, 0.1], [-0.16, -2.25, -0.03], [0.11, -0.04, -3.08]]}, {"site": "O2", "mean": -2.65, "tensor": [[-2.72, 0.32, -0.08], [0.33, -2.86, 0.16], [-0.08, 0.16, -2.37]]}, {"site": "O3", "mean": -2.65, "tensor": [[-2.84, -0.32, -0.03], [-0.33, -2.73, -0.01], [-0.07, 0.07, -2.37]]}]}, "ground_state": {"method": "r²SCAN+U", "program": "dft", "energy_above_hull_meV_per_atom": 11, "magnetic_order": "antiferromagnetic"}, "run_times": {"this_property": ["HSE06 single point (40 atoms, 12 k-points, spin-polarised): 79 s on 16 vCPUs (AMD EPYC).", "HSE06 DFPT permittivity and Born charges with their ground state (40 atoms, 12 k-points, further k-points of its own for the field's response, spin-polarised): 12 min on 32 vCPUs (AMD EPYC).", "Together these used 6.9 vCPU-hours."]}}